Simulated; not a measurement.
{"formula": "Cd3PCl3", "space_group": "P-3m1", "property": "spin–orbit splittings at the band edges", "method": {"name": "r²SCAN with spin–orbit coupling", "program": "dft", "known_error": "In our tests on 11 semiconductors with no atom heavier than tellurium, r²SCAN's split-off energies were typically 5% under the measured ones (in Carrier and Wei, arXiv:cond-mat/0403409), while its gaps are usually too narrow, and its spin splittings have had only one test against measurement (Sakano et al., arXiv:1205.3005)."}, "notes": ["The bands, and so the gap, were made self-consistent with spin–orbit coupling, with no atom moved.", "The crystal has an inversion, which with time reversal keeps every level twofold, so no band's spins are split.", "Coordinates of k are in the reciprocal axes of the conventional cell.", "The remaining notes are on the crystal's structure and ground state.", "The gap in r²SCAN+rVV10 is typically 20 to 30% too narrow, by our tests."], "structure": {"cell": {"a": 7.633, "c": 7.101}, "sites": [["Cd", "1a", 0, 0, 0], ["Cd", "2d", "1/3", "2/3", 0.0073], ["Cd", "3f", 0.5, 0, 0.5], ["P", "2d", "1/3", "2/3", 0.3519], ["Cl", "6i", 0.1695, 0.8305, 0.8026]], "relaxed_in": "r²SCAN+rVV10", "starting_structure": "a calculated one from the Materials Project"}, "values": {"r²SCAN_gap_without_the_coupling_eV": 2.4, "r²SCAN_gap_with_the_coupling_eV": 2.4, "valence_top_at": "near k = (0.42, 0, 0.25)", "conduction_bottom_at": "Γ", "valence_spin_splitting_meV": 0, "valence_spin_splitting_coefficient_α_eV_Å": 0, "conduction_spin_splitting_meV": 0, "conduction_spin_splitting_coefficient_α_eV_Å": 0}, "measured": ["Measured on Cd3PCl3 (phase not stated): optical gap 2.7 eV (UV-visible absorption)."], "ground_state": {"method": "r²SCAN+rVV10", "program": "dft", "energy_above_hull_meV_per_atom": 4, "magnetic_order": "none"}, "notes_on_the_results": {"notes": ["Without the coupling, neither edge is a threefold level that lies clear of the other bands, so no split-off energy is given."]}, "run_times": {"this_property": ["r²SCAN single point, 2 runs (14 atoms): 8 s (36 k-points) and 25 s (150 k-points) on 4 vCPUs (AMD EPYC).", "r²SCAN single point with band energies, 2 runs (14 atoms, 36 k-points): 12 s (bands at 14 k-points) and 26 s (bands at 40 k-points) on 4 vCPUs (AMD EPYC).", "r²SCAN+SOC single point with band energies (14 atoms, 36 k-points, with a search for the band edges over many further k-points): 11 s on 16 vCPUs (AMD EPYC).", "Together these used 7.7 vCPU-minutes."]}}